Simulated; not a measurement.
{"formula": "Ca3Ga2N4", "space_group": "C2/c", "property": "surface energy and band edges", "of": {"face": "(1 0 1)", "termination": "Ga, with N at 0.14 Å beneath it as cut"}, "method": {"name": "r²SCAN on a slab, with HSE06 for the band edges that are marked so", "program": "dft", "known_error": "In our tests on ten faces, ionisation energies were on average 0.4 eV off in HSE06 and 0.8 in r²SCAN, and up to 1.1 and 1.7 too low (MgO), and seven faces' affinities 0.3 and 0.4 eV off on average, and up to 0.9 and 1.2; the surface energy is untested."}, "notes": ["The band edges are the crystal's own, and leave out the face's states in the gap.", "The cut breaks 15.9 Ca–N (2.42 to 2.94 Å) and 4.0 Ga–N (1.95 Å) bonds per nm², for the two new faces together.", "The slab is bare and stoichiometric. A learned potential (PET-OMat) chose its cut and starting positions, from which r²SCAN relaxed it, with its middle held. A reconstruction may have been missed.", "The remaining notes are on the crystal's structure and ground state.", "The gap in r²SCAN is typically 20 to 30% too narrow, by our tests."], "caution": "Some of these results are doubtful; see the notes after them.", "values": {"surface_energy_J_per_m2": 1.05, "ionisation_energy_eV": 3.19, "electron_affinity_eV": 0.63, "ionisation_energy_hse06_eV": 3.52, "electron_affinity_hse06_eV": 0.34, "gap_at_face_eV": 1.76, "empty_surface_states_below_conduction_bottom_eV": 0.8, "tensile_surface_stress_averaged_over_directions_N_per_m": 0.9, "outer_atoms_move_out_from_slab_middle_A": {"Ga": -0.41}}, "structure": {"cell": {"a": 10.628, "b": 8.321, "c": 5.553, "beta": 91.19}, "sites": [["Ca", "4e", 0, 0.1016, 0.25], ["Ca", "8f", 0.1163, 0.3647, 0.5449], ["Ga", "8f", 0.203, 0.1192, 0.9054], ["N", "8f", 0.1178, 0.325, 0.0185], ["N", "8f", 0.158, 0.0812, 0.568]], "relaxed_in": "r²SCAN", "starting_structure": "a measured one from the Crystallography Open Database", "slab": {"atoms": 144, "thickness_A": 19.5, "surface_cell": {"a": 8.32, "b": 12.09, "gamma": 90.0}}}, "ground_state": {"method": "r²SCAN", "program": "dft", "energy_above_hull_meV_per_atom": 0, "magnetic_order": "none"}, "notes_on_the_results": {"notes": ["The lowest of the face's empty states lies only 1.43 eV under the vacuum level, and so may reach well outside the face."]}, "run_times": {"this_property": ["The learned potential PET-OMat, first guess at the structure, which DFT may not use (18 atoms): 14 s on 4 vCPUs (Intel Xeon).", "The learned potential PET-OMat, screening and relaxations of candidate slabs, 3 runs (at most 128 atoms): from 66 s (1 face) to 6.8 min (15 faces) on 16 vCPUs, summing to 10 min.", "r²SCAN relaxation in a fixed cell, 6 runs (cell with vacuum): from 20 s (36 atoms, 9 k-points, 7 steps) to 2.2 min (144 atoms, 4 k-points, 5 steps) on 16 vCPUs (AMD EPYC), summing to 5.9 min.", "r²SCAN single point, 7 runs (cell with vacuum): from 15 s (36 atoms, 12 k-points) to 88 s (144 atoms, 6 k-points) on 16 vCPUs (AMD EPYC), summing to 4.9 min.", "r²SCAN single point, 5 runs: from 10 s (18 atoms, 48 k-points) to 68 s (72 atoms, 12 k-points, cell with vacuum) on 4 vCPUs, summing to 2.6 min.", "r²SCAN single point with band energies, 3 runs (cell with vacuum): from 49 s (54 atoms, 12 k-points, bands at 29 k-points) to 3.2 min (144 atoms, 6 k-points, bands at 14 k-points) on 16 vCPUs (AMD EPYC), summing to 6.7 min.", "r²SCAN single point with band energies, 2 runs (18 atoms, 36 k-points, bands at 1 k-point): 10 to 11 s each on 4 vCPUs (AMD EPYC).", "HSE06 single point (18 atoms, 36 k-points): 11 s on 16 vCPUs (AMD EPYC).", "HSE06 single point, 2 runs (cell with vacuum): 35 min (72 atoms, 4 k-points) and 44 min (90 atoms, 2 k-points) on 32 vCPUs (AMD EPYC).", "HSE06 single point (36 atoms, 6 k-points, cell with vacuum): 5.8 min on 16 vCPUs (AMD EPYC).", "Together these used 51 vCPU-hours.", "These runs were for 3 cuts of its faces together."]}}